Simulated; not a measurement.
{"formula": "TaNiIrPt", "space_group": "I-4m2", "property": "electric field gradients and quadrupole couplings", "method": {"name": "r²SCAN", "program": "our DFT code", "known_error": "These runs use's own PAW data, which differ from the ground state's."}, "notes": ["The gradients are for atoms at rest. Vzz is the tensor's principal value of largest size. A coupling is the size of eQVzz/h, for the isotope's tabulated quadrupole moment Q (Stone, IAEA, INDC(NDS)-0833, 2021).", "Spin–orbit coupling is left out, which can move the gradients at and beside Ta, Ir and Pt. In our tests it moved some heavy elements' by next to nothing, and Bi's in Bi₂Se₃ by over half.", "We haven't compared a gradient at Pt with measurement, so the known error doesn't cover it."], "caution": "Some of these results are doubtful; see the notes after them.", "values": {"sites": {"Ta": {"Vzz_1e21_V_per_m2": -11.2, "asymmetry": 0.0, "isotope": "181Ta", "quadrupole_coupling_size_MHz": 859, "highest_NQR_line_MHz": 184}, "Ni": {"Vzz_1e21_V_per_m2": -3.59, "asymmetry": 0.0, "isotope": "61Ni", "quadrupole_coupling_size_MHz": 14.1, "highest_NQR_line_MHz": 7.04}, "Ir": {"Vzz_1e21_V_per_m2": 4.53, "asymmetry": 0.0, "Vzz_axis": "along c", "isotope": "191Ir", "quadrupole_coupling_size_MHz": 89.3, "highest_NQR_line_MHz": 44.7}, "Pt": {"Vzz_1e21_V_per_m2": 10.4, "asymmetry": 0.0}}}, "structure": {"cell": {"a": 3.888, "c": 7.579}, "sites": [["Ta", "2a", 0, 0, 0], ["Ni", "2b", 0, 0, 0.5], ["Ir", "2c", 0, 0.5, 0.25], ["Pt", "2d", 0, 0.5, 0.75]], "relaxed_in": "r²SCAN", "starting_structure": "a calculated one from the Alexandria database"}, "ground_state": {"method": "r²SCAN", "program": "our DFT code", "energy_above_hull_meV_per_atom": 57, "magnetic_order": "none"}, "notes_on_the_results": {"notes": ["By Löwdin's projections in our DFT code, Ir's d orbitals hold 8.00 electrons, and dxy + dx²−y² − (dxz + dyz)/2 − dz² is −0.03, with z along the axis of Vzz. These counts move charge from anions to cations, so they compare only between sites with like neighbours, and to about 0.03 electron. A positive imbalance makes Vzz more positive, but uneven p orbitals, which aren't counted, often outweigh it.", "The gradient at Pt is what is left of large parts that cancel.", "The gradient at Ir is less sure than the known error says.", "The gradient at Ni is less sure than the known error says. In our repeats of gradients over 0.3 × 10²¹ V/m² that passed our other checks, our DFT code's and VASP's sizes differed by over a quarter at 17 of 48 sites of Ni, against 4% of the sites of most other elements.", "At Ta, Ni and Pt, a coarser mesh of k-points may change the gradient by up to a quarter, or by 0.04 × 10²¹ V/m² where it is small."]}, "run_times": {"this_property": ["Our DFT code, r²SCAN single point with electric field gradients (4 atoms, 18,000 k-points): 4.2 min on 4 vCPUs (Intel Xeon).", "Our DFT code, r²SCAN single point with electric field gradients on a coarser k-mesh as a check (4 atoms, 6,912 k-points): 55 s on 4 vCPUs (Intel Xeon).", "Our DFT code, r²SCAN single point (4 atoms, 3,456 k-points): 33 s on 4 vCPUs (AMD EPYC).", "Together these used 23 vCPU-minutes."]}}